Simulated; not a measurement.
{"formula": "ZrPd5Pt6", "space_group": "Immm", "property": "optical response and colour of a metal", "method": {"name": "r²SCAN", "program": "dft", "known_error": "In our tests on 21 metals, its reflectance near 633 nm missed the measured one by 4 percentage points in the median, but by 19 to 28 in copper, TiN and AuAl₂, and in an earlier test by 38 in VN."}, "notes": ["The spectrum is that of independent particles, without local fields or spin–orbit coupling. The free electrons' damping isn't calculated, but taken as 0.1 eV. The transitions between bands are smeared by 0.1 eV, and their lifetimes, which would smooth peaks and dips, are left out.", "A reflectance is a flat surface's at normal incidence, and the colour is that of its mirror reflection in daylight. They and ε are means over polarisations. The film is free-standing and has that mean ε, and the sunlight is AM1.5G. The sphere is far smaller than the wavelength, and a value for a range is a mean over photon energy.", "The lowest plasmon is taken as the first energy at which ε₁ rises through zero with an ε₂ under 2, or under 5 if that zero is sharp."], "values": {"unscreened_plasma_energy_of_free_electrons_eV": 4.14, "least_unscreened_plasma_energy_over_polarisations_eV": 3.95, "polarisation_of_plasmon_and_onset": "along a", "lowest_plasmon_eV": null, "interband_onset_eV": null, "reflectance_percent": {"450 nm": 63, "550 nm": 65, "633 nm": 66, "650 nm": 67}, "permittivity_at_633_nm": {"ε1": -11, "ε2": 22}, "interband_ε2": {"0.5 eV": 137, "0.75 eV": 86, "1 eV": 59, "1.25 eV": 45, "1.5 eV": 33, "2 eV": 22, "3 eV": 14, "5 eV": 6.5}, "plasmonic_quality_−ε1/ε2_at_633_nm": 0.49, "colour_CIELAB": {"L*": 84, "a*": 0, "b*": 2, "C*": 2}, "sunlight_absorbed_by_an_opaque_piece_percent": 29, "daylight_through_a_10_nm_film_percent": 19, "width_of_hyperbolic_range_eV": 0.0, "absorption_of_a_small_sphere_in_water_um2_per_um3": {"400 to 700 nm": 13, "700 to 1350 nm": 3.1}, "mean_interband_ε2_from_800_to_2500_nm": 66}, "structure": {"cell": {"a": 3.932, "b": 8.005, "c": 11.801}, "sites": [["Zr", "2a", 0, 0, 0], ["Pd", "2d", 0.5, 0, 0.5], ["Pd", "4i", 0, 0, 0.335], ["Pd", "4j", 0.5, 0, 0.1665], ["Pt", "4h", 0, 0.251, 0.5], ["Pt", "8l", 0, 0.2495, 0.1669]], "relaxed_in": "r²SCAN", "starting_structure": "a calculated one from the Alexandria database"}, "ground_state": {"method": "r²SCAN", "program": "dft", "energy_above_hull_meV_per_atom": 11, "magnetic_order": "none"}, "notes_on_the_results": {"notes": ["The free electrons' plasma energy is 4.14 eV (4.4 along a, 4.0 along b and 4.0 along c). The plasmon is given for light polarised along a, where the crystal conducts best. That polarisation's ε₁ first rises through zero at 8.47 eV, but with an ε₂ of 2.8 that is too damped to count as a plasmon. With such a loss a zero counts only if its width is under a fifth of its energy, and this one's width is 7.49 eV. That polarisation has no plasmon up to 24 eV.", "For light polarised along a, the ε₂ of the transitions between bands is already over 1 at 0.3 eV, the lowest energy that is looked at, so no onset is given.", "At 633 nm, depending on the polarisation, it reflects 70% along a, 61% along b and 68% along c, a contrast of 9 points.", "The absorption of a small sphere of it in water has no strong, clear peak between 0.5 and 5 eV, but rises to 82 μm² per μm³ by 5 eV. The sphere's plasmon needs ε₁ near −3.5 and a small ε₂."]}, "run_times": {"this_property": ["r²SCAN single point with independent-particle optics (12 atoms, 324 k-points, 162-point k-mesh for the optics, 224 bands, k·p interpolation between the k-points): 3.9 min on 4 vCPUs (AMD EPYC)."]}}